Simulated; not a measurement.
{"series": "Binding of C₅H₈NO₂⁻, to give M(III) with 1 × L-prolinate, at a net charge of +2", "what_changes": "the element M", "about": "These values are gathered from the members' own records, and the series may have further members that aren't given here. A pair of members is compared in the methods that have both. The methods disagree on it if two put it in opposite orders, each by more than any stated margin, and it's otherwise too close to tell if one is within that margin. Signs are counted likewise. A percentage is null where the mean size is within the margin. Agreement between methods doesn't show that they're right.", "quantities": [{"quantity": "log₁₀ K of binding, with 12 outer waters", "methods_and_checks": ["Single points in def2-TZVPD and SMD water, with any CCSD(T) in a local approximation (DLPNO) and near its basis limit, on B3LYP-D4's structures and vibrations of the lowest forms that a learned potential proposed, at 25 °C. Any CCSD(T) has ωB97M-V's outer waters. All methods share their arrangements, which scatter by about 6 kJ/mol a solute, so small differences between members may be chance. Against 553 binding constants that were measured, or follow from measured constants, ωB97M-V's values with 12 outer waters were 2.5 powers of ten off on average (50% of their mean size), with a mean error of +1.8. The other methods' average misses were: PBE0-D3(BJ) 3.3, r²SCAN-D4 2.9, CCSD(T) 2.5 (on 131). Between like-charged cases that differ only in the ion or the ligand, the 2741 changes were off by 67% of their measured mean size, and 92% of the 1754 of a power of ten or more had the right sign. Within one oxidation state, the 2708 changes were off by 67% of their measured mean size, and 92% of the 1736 of a power of ten or more had the right sign. The check of ωB97M-V, whose marks were 2 powers of ten, 50% and 85%, was missed."], "members": [{"member": "Al", "note": "[Al(H₂O)₆]³⁺ + C₅H₈NO₂⁻ ⇌ [Al(C₅H₉NO₂)(OH)(H₂O)₄]²⁺ + H₂O.", "ωB97M-V": 7.8, "PBE0-D3(BJ)": 7.9, "r²SCAN-D4": 7.4, "CCSD(T)": 8.3}, {"member": "Fe", "note": "[Fe(H₂O)₆]³⁺ + C₅H₈NO₂⁻ ⇌ [Fe(C₅H₉NO₂)(OH)(H₂O)₄]²⁺ + H₂O.", "ωB97M-V": 8.9, "PBE0-D3(BJ)": 8.7, "r²SCAN-D4": 9.2}, {"member": "Ga", "note": "[Ga(H₂O)₆]³⁺ + C₅H₈NO₂⁻ ⇌ [Ga(C₅H₈NO₂)(H₂O)₄]²⁺ + 2 H₂O.", "ωB97M-V": 11.8, "PBE0-D3(BJ)": 12.3, "r²SCAN-D4": 10.8}, {"member": "Ru", "note": "[Ru(H₂O)₆]³⁺ + C₅H₈NO₂⁻ ⇌ [Ru(C₅H₈NO₂)(H₂O)₄]²⁺ + 2 H₂O.", "ωB97M-V": 15.7, "PBE0-D3(BJ)": 16.4, "r²SCAN-D4": 15.7}, {"member": "In", "note": "[In(H₂O)₆]³⁺ + C₅H₈NO₂⁻ ⇌ [In(C₅H₈NO₂)(H₂O)₄]²⁺ + 2 H₂O.", "ωB97M-V": 10.2, "PBE0-D3(BJ)": 10.5, "r²SCAN-D4": 9.5, "CCSD(T)": 12.3}, {"member": "Ce", "note": "[Ce(H₂O)₈]³⁺ + C₅H₈NO₂⁻ ⇌ [Ce(C₅H₈NO₂)(H₂O)₇]²⁺ + H₂O.", "ωB97M-V": 4.9, "PBE0-D3(BJ)": 3.3, "r²SCAN-D4": 4.1}], "agreement": {"margin": 0.5, "all methods": {"on_each_member's_sign": {"agree": 6, "disagree": 0}, "on_each_pair's_order": {"agree": 14, "disagree": 0, "too_close_to_tell": 1}}, "PBE0-D3(BJ) against ωB97M-V": {"on_each_member's_sign": {"agree": 6, "disagree": 0}, "on_each_pair's_order": {"agree": 15, "disagree": 0}, "mean_difference": -0.0333, "mean_absolute_difference_as_percent_of_the_mean_size": 5.7, "mean_absolute_difference_in_changes_between_members_as_percent_of_their_mean_size": 20.5}, "r²SCAN-D4 against ωB97M-V": {"on_each_member's_sign": {"agree": 6, "disagree": 0}, "on_each_pair's_order": {"agree": 14, "disagree": 0, "too_close_to_tell": 1}, "mean_difference": -0.433, "mean_absolute_difference_as_percent_of_the_mean_size": 5.4, "mean_absolute_difference_in_changes_between_members_as_percent_of_their_mean_size": 13.7}, "CCSD(T) against ωB97M-V": {"on_each_member's_sign": {"agree": 2, "disagree": 0}, "on_each_pair's_order": {"agree": 1, "disagree": 0}, "mean_difference": 1.3, "mean_absolute_difference_as_percent_of_the_mean_size": 14.4, "mean_absolute_difference_in_changes_between_members_as_percent_of_their_mean_size": 66.7}}}, {"quantity": "log₁₀ K of binding, with no outer waters", "methods_and_checks": ["Single points in def2-TZVPD and SMD water, with any CCSD(T) in a local approximation (DLPNO) and near its basis limit, on B3LYP-D4's structures and vibrations of the lowest forms that a learned potential proposed, at 25 °C. Each species' form was chosen by ωB97M-V, allowing for outer waters, and so needn't be its lowest without them, or in another method. Against 553 binding constants that were measured, or follow from measured constants, ωB97M-V's values with no outer waters were 9.3 powers of ten off on average (185% of their mean size), with a mean error of +9.3. The other methods' average misses were: PBE0-D3(BJ) 10.0, r²SCAN-D4 10.1, LC-ωPBE-D3(BJ) 10.4, CCSD(T) 9.1 (on 188). Between like-charged cases that differ only in the ion or the ligand, the 2741 changes were off by 121% of their measured mean size, and 93% of the 1754 of a power of ten or more had the right sign. Within one oxidation state, the 2708 changes were off by 120% of their measured mean size, and 93% of the 1736 of a power of ten or more had the right sign. The check of ωB97M-V, whose marks were 2 powers of ten, 50% and 85%, was missed."], "members": [{"member": "Al", "note": "[Al(H₂O)₆]³⁺ + C₅H₈NO₂⁻ ⇌ [Al(C₅H₉NO₂)(OH)(H₂O)₄]²⁺ + H₂O.", "ωB97M-V": 19.8, "PBE0-D3(BJ)": 20.7, "r²SCAN-D4": 20.6, "LC-ωPBE-D3(BJ)": 20.6, "CCSD(T)": 20.2}, {"member": "Fe", "note": "[Fe(H₂O)₆]³⁺ + C₅H₈NO₂⁻ ⇌ [Fe(C₅H₉NO₂)(OH)(H₂O)₄]²⁺ + H₂O.", "ωB97M-V": 25.6, "PBE0-D3(BJ)": 26.9, "r²SCAN-D4": 28.5, "LC-ωPBE-D3(BJ)": 27.0}, {"member": "Ga", "note": "[Ga(H₂O)₆]³⁺ + C₅H₈NO₂⁻ ⇌ [Ga(C₅H₈NO₂)(H₂O)₄]²⁺ + 2 H₂O.", "ωB97M-V": 21.9, "PBE0-D3(BJ)": 22.6, "r²SCAN-D4": 21.5, "LC-ωPBE-D3(BJ)": 23.4}, {"member": "Ru", "note": "[Ru(H₂O)₆]³⁺ + C₅H₈NO₂⁻ ⇌ [Ru(C₅H₈NO₂)(H₂O)₄]²⁺ + 2 H₂O.", "ωB97M-V": 29.2, "PBE0-D3(BJ)": 31.0, "r²SCAN-D4": 31.1, "LC-ωPBE-D3(BJ)": 30.7}, {"member": "In", "note": "[In(H₂O)₆]³⁺ + C₅H₈NO₂⁻ ⇌ [In(C₅H₈NO₂)(H₂O)₄]²⁺ + 2 H₂O.", "ωB97M-V": 19.0, "PBE0-D3(BJ)": 20.0, "r²SCAN-D4": 19.0, "LC-ωPBE-D3(BJ)": 20.5, "CCSD(T)": 21.0}, {"member": "Ce", "note": "[Ce(H₂O)₈]³⁺ + C₅H₈NO₂⁻ ⇌ [Ce(C₅H₈NO₂)(H₂O)₇]²⁺ + H₂O.", "ωB97M-V": 8.0, "PBE0-D3(BJ)": 8.0, "r²SCAN-D4": 8.1, "LC-ωPBE-D3(BJ)": 8.3}], "agreement": {"margin": 0.5, "all methods": {"on_each_member's_sign": {"agree": 6, "disagree": 0}, "on_each_pair's_order": {"agree": 14, "disagree": 1}}, "PBE0-D3(BJ) against ωB97M-V": {"on_each_member's_sign": {"agree": 6, "disagree": 0}, "on_each_pair's_order": {"agree": 15, "disagree": 0}, "mean_difference": 0.95, "mean_absolute_difference_as_percent_of_the_mean_size": 4.6, "mean_absolute_difference_in_changes_between_members_as_percent_of_their_mean_size": 8.5}, "r²SCAN-D4 against ωB97M-V": {"on_each_member's_sign": {"agree": 6, "disagree": 0}, "on_each_pair's_order": {"agree": 15, "disagree": 0}, "mean_difference": 0.883, "mean_absolute_difference_as_percent_of_the_mean_size": 4.9, "mean_absolute_difference_in_changes_between_members_as_percent_of_their_mean_size": 17.9}, "LC-ωPBE-D3(BJ) against ωB97M-V": {"on_each_member's_sign": {"agree": 6, "disagree": 0}, "on_each_pair's_order": {"agree": 14, "disagree": 0, "too_close_to_tell": 1}, "mean_difference": 1.17, "mean_absolute_difference_as_percent_of_the_mean_size": 5.7, "mean_absolute_difference_in_changes_between_members_as_percent_of_their_mean_size": 6.4}, "CCSD(T) against ωB97M-V": {"on_each_member's_sign": {"agree": 2, "disagree": 0}, "on_each_pair's_order": {"agree": 0, "disagree": 1}, "mean_difference": 1.2, "mean_absolute_difference_as_percent_of_the_mean_size": 6.2, "mean_absolute_difference_in_changes_between_members_as_percent_of_their_mean_size": 200.0}}}, {"quantity": "the product's shortest bond from the centre to that ligand, in Å", "methods_and_checks": ["B3LYP-D4 in C-PCM water, with no outer waters. Each species' form was chosen by ωB97M-V, allowing for outer waters, and so needn't be its lowest without them, or in another method."], "members": [{"member": "Al", "note": "In [Al(C₅H₉NO₂)(OH)(H₂O)₄]²⁺.", "B3LYP-D4": 1.894}, {"member": "Fe", "note": "In [Fe(C₅H₉NO₂)(OH)(H₂O)₄]²⁺.", "B3LYP-D4": 1.99}, {"member": "Ga", "note": "In [Ga(C₅H₈NO₂)(H₂O)₄]²⁺.", "B3LYP-D4": 1.926}, {"member": "Ru", "note": "In [Ru(C₅H₈NO₂)(H₂O)₄]²⁺.", "B3LYP-D4": 1.957}, {"member": "In", "note": "In [In(C₅H₈NO₂)(H₂O)₄]²⁺.", "B3LYP-D4": 2.132}, {"member": "Ce", "note": "In [Ce(C₅H₈NO₂)(H₂O)₇]²⁺.", "B3LYP-D4": 2.436}]}]}